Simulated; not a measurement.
{"formula": "CoBr2", "space_group": "P-3m1", "property": "the elastic constants, and the bulk, shear and Young's moduli", "method": {"name": "small strains, starting from the crystal as relaxed in rev-vdW-DF2", "program": "VASP 6.6.1", "run_in": "rev-vdW-DF2", "as_run": ["VASP strained the relaxed crystal, in rev-vdW-DF2."], "by_quantity": ["bulk modulus: rev-vdW-DF2, Hill's mean"], "in_general": "The cell is strained slightly along each independent direction, its atoms are relaxed, and the elastic constants are read from the stresses, in the ground state's own method and magnetic order. The moduli are Hill's means for a dense polycrystal at 0 K. They say how a perfect crystal gives at first, and nothing of when it yields or breaks. Our DFT code, VASP or ABINIT gives the forces and stresses, and our own scripts fit the constants to them. Outside our DFT code they also relax the atoms, and they correct VASP's stress for its cutoff."}, "notes": ["VASP strained the relaxed crystal, in rev-vdW-DF2."], "structure": {"cell": {"a": 3.692, "c": 6.002}, "sites": [["Co", "1a", 0, 0, 0], ["Br", "2d", "1/3", "2/3", 0.2392]], "relaxed_in": "rev-vdW-DF2", "starting_structure": "a calculated one from the Materials Project"}, "values": {"bulk_modulus_in_GPa": 24, "shear_modulus_in_GPa": 11, "Young's_modulus_in_GPa": 29}, "notes_on_the_results": {"notes": ["Elastic constants in GPa (atoms relaxed under strains of about 1%, x along a and y in the plane of a and b): C₁₁ = 57.8, C₁₂ = 29.2, C₁₃ = 10.0, C₃₃ = 28.8, C₄₄ = 7.3, C₁₄ = −2.4.", "A polycrystal, by Hill's mean: bulk modulus 24.5 GPa, shear modulus 11.0 GPa, Young's modulus 28.6 GPa, Poisson's ratio 0.31."]}, "run_times": {"this_calculation": ["The learned potential PET-OMat, finite-difference Hessian to precondition DFT's relaxation, 5 runs (6 atoms): 7 to 8 s each on 4 vCPUs (Intel Xeon), summing to 36 s.", "VASP, rev-vdW-DF2 relaxation in a fixed cell for the elastic constants, 5 runs (6 atoms, 1,944 k-points, spin-polarised): from 7.0 min (2 steps) to 42 min (3 steps) on 16 vCPUs (AMD EPYC), summing to 2.6 h.", "Together these used 41 vCPU-hours."]}}